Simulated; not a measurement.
{"formula": "Ba2Zn4AlGe3", "space_group": "P-4m2", "property": "orbital make-up of the electronic states", "method": {"name": "r²SCAN, with Löwdin's projections of the states", "program": "our DFT code", "known_error": "In our tests on 61 crystals, our DFT code and VASP agreed within 0.05 eV on a centre and 1 point on a share nine times in ten, but another choice of orbitals often changes a share by 10 to 60% of itself, and typically moves a centre by 0.1 eV, or by 0.3 for an early metal's d and 0.7 for a metal's p."}, "notes": ["Our DFT code projects the states on free atoms' orbitals, made orthogonal by Löwdin's method, and our own script averages over energy, so counts and shares are approximate.", "A shell's centre is the mean energy of the middle 80% of its filled states, over all its element's atoms, and its marks are the means around their 10% and 90% points. Its count includes its share of the bonds, so a formally empty shell has one too.", "In our tests against measurement (in arXiv:1505.05245 and arXiv:2007.11150), r²SCAN put the d states of Zn and Cd 1.6 to 3.2 eV too high.", "Energies are from the Fermi level, and states are counted down to −17 eV. A shell may have gaps between its marks, so its centre is a mean and needn't be a level. Weight in a distant band can pull a mark far out, and the centre too.", "Densities of states are of both spins, and are converged to about 5%, except beside narrow peaks and in dips. Those at the Fermi level are averaged over about 0.1 eV, so beside a steep edge they take in its tail.", "The rest of the states lies in shells that aren't named, such as most elements' outer s, or in no orbital, as between the atoms. Most metals' empty p shells aren't projected on, so their neighbours' counts and shares take in part of that weight.", "The empty d shell of Ba is projected on for the shares, and not for the counts.", "The d shell of Ba is wide enough to take in part of the neighbours' states, so its weight at the Fermi level can be too high.", "These states are calculated without spin–orbit coupling, which would split Ba 5p."], "structure": {"cell": {"a": 4.447, "c": 10.932}, "sites": [["Ba", "2g", 0, 0.5, 0.242], ["Zn", "1a", 0, 0, 0], ["Zn", "1b", 0.5, 0.5, 0], ["Zn", "2g", 0, 0.5, 0.6338], ["Al", "1c", 0.5, 0.5, 0.5], ["Ge", "1d", 0, 0, 0.5], ["Ge", "2g", 0, 0.5, 0.8715]], "relaxed_in": "r²SCAN", "starting_structure": "a calculated one from the Alexandria database"}, "values": {"filled_shells": {"Ba 5p": {"electrons_per_atom": 6.0, "centre_eV": -13.45, "lower_mark_eV": -13.7, "upper_mark_eV": -12.2}, "Zn 3d": {"electrons_per_atom": 10.0, "centre_eV": -7.51, "lower_mark_eV": -7.7, "upper_mark_eV": -7.2}, "Al 3p": {"electrons_per_atom": 2.7, "centre_eV": -2.74, "lower_mark_eV": -8.9, "upper_mark_eV": -0.5}, "Ge 4s": {"electrons_per_atom": 1.7, "centre_eV": -8.38, "lower_mark_eV": -10.0, "upper_mark_eV": -3.8}, "Ge 4p": {"electrons_per_atom": 3.9, "centre_eV": -2.52, "lower_mark_eV": -6.1, "upper_mark_eV": -0.7}}, "states_at_the_fermi_level_per_eV_per_atom": 0.24, "mean_states_per_eV_per_atom_in_ranges_from_the_fermi_level": {"−1.5 to 0 eV": 0.41, "−0.3 to 0 eV": 0.24, "0 to 0.3 eV": 0.28, "0 to 1.5 eV": 0.25}, "shares_at_the_fermi_level_percent": {"Ge 4p": 39, "Ba 5d": 22, "Al 3p": 17, "Ge 4s": 3, "Zn 3d": 2, "the rest": 17}, "states_at_the_fermi_level_per_eV_per_atom_of_its_element": {"Ba 5d": 0.26, "Zn 3d": 0.011, "Al 3p": 0.41, "Ge 4s": 0.027, "Ge 4p": 0.3}}, "ground_state": {"method": "r²SCAN", "program": "our DFT code", "energy_above_hull_meV_per_atom": 31, "magnetic_order": "none"}, "notes_on_the_results": {"notes": ["Within 1.5 eV of the Fermi level the density of states, per eV and atom and averaged over about 0.1 eV, is highest (0.57) at −1.05 eV. It stays above half of that from −2.78 to −0.28 eV, which reaches beyond those 1.5 eV. Within 1.5 eV of the Fermi level it is lowest (0.056) at +0.45 eV."]}, "run_times": {"this_property": ["Our DFT code, r²SCAN single point with density of states, 2 runs (10 atoms, 256 k-points, 1,350-point k-mesh for the density of states): 32 to 33 s each on 16 vCPUs (AMD EPYC).", "Of these, the runs added for the analysis of the shells (methods run: r²SCAN) used 8.8 vCPU-minutes.", "Of these, the runs added for the analysis of the Fermi level (methods run: r²SCAN) used 8.5 vCPU-minutes.", "A calculation may also rest on runs that weren't added for it."]}}